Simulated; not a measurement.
{"series": "Selective deposition: SnCl₄ [tin tetrachloride], with no inhibitor, on two surfaces. The first is bare Si(100), with buckled dimers (p(2×2)), and the second is each member in turn", "what_changes": "the second surface", "about": "These values are gathered from the members' own records, and the series may have further members that aren't given here. A pair of members is compared in the methods that have both. The methods disagree on it if two put it in opposite orders, each by more than any stated margin, and it's otherwise too close to tell if one is within that margin. Signs are counted likewise. A percentage is null where the mean size is within the margin. Agreement between methods doesn't show that they're right.", "quantities": [{"quantity": "log₁₀ of the precursor's uptake on the first surface over that on the second, at 250 °C", "methods_and_checks": ["Plane-wave PAW DFT, on periodic slabs. Learned potentials quenched any glass and proposed the poses and paths, and r²SCAN+rVV10 refined the lowest, so it gives the structures, bond lengths and charges. The other functionals' energies are single points on those structures, with hybrids only where the slab has a gap. A lower pose or path may exist, and only a few sorts of first reaction were searched. Rates are by transition-state theory, with the precursor at 10 Pa, and some vibrations only estimated. They can't exceed the collisions, so methods that reach that limit agree whatever their barriers. The precursor's uptake is how often an empty site gains it for at least a second. Where the bound molecule stays that long, every collision is assumed to count, less any that a calculated saddle before that state turns back. Otherwise it's the collisions times the chance of its likeliest reaction that leaves its central atom there. It has a range where a product can fall back or carry that atom off, or where the whole molecule, if it ignored its neighbours, would fill most sites but leaves within a second, as the further step that uses that state up takes a second or no time. Where r²SCAN+rVV10 has a by-product leave within that second, its calculated exit is the further step, and gives no range. A method that gives a member such a range has no value for it, so the tallies leave it out, and can overstate the agreement. An H that splits off on a metal is assumed not to return. rev-vdW-DF2 and optB88-vdW are close kin, so their agreement shows little. A star marks what is bound to the surface, and ·H a molecule or ligand that has taken up a hydrogen. This method's transition states missed our check against measurements: r²SCAN+rVV10 put 18 of 19, mostly of small molecules on silicon and metals, lower against the gas than experiments do, and was off by 0.38 eV on average (76% of their mean size, or 3.7 decades in a rate at 250 °C), and rev-vdW-DF2 by 0.30 eV (59%). A second check judged r²SCAN+rVV10's mean errors by pass marks that we fixed beforehand. Its measurements are mostly of small molecules, and its desorptions mostly of weakly bound ones, near 200 K. The 55 free-energy barriers to desorption from metals were 22% off, mostly too high, which passes, but is no better than guessing one value for all (rev-vdW-DF2 was 30% off, mostly too low, and misses). Without Au and Ag r²SCAN+rVV10's error is 32%, which would miss. The 31 on bare oxides and graphite were 18% off, which passes (rev-vdW-DF2 was 29% off, and misses). The 20 prefactors of desorption were 1.5 decades off, mostly too high, which only just passes, but is no better than guessing one value for all. The 16 free-energy barriers to a first reaction on metals were 26% off, mostly too low, which misses (rev-vdW-DF2 was 26% off, mostly too low, and misses). The 14 free-energy barriers to a layer's decomposition on metals were 51% off, mostly too high, which misses, and is no better than guessing one value for all (rev-vdW-DF2 was 50% off, and misses). The worst was four times too high, in a perfect layer that left its fragments no free site, and 3 more layers gave no value. The 10 chances that a precursor reacts at a collision were 4.2 decades off, too high in 8, which misses, and is no better than guessing one value for all (rev-vdW-DF2 was 4.0 decades off, too high in 8, and misses). About half of those references are our estimates from the dose that saturates a face, whereas the calculation is for its best site. The 12 chances that H₂ or CH₄ reacts at a collision with a metal were 1.6 decades off, too high in 12, which passes (rev-vdW-DF2 was 1.0 decades off, too high in 10, and passes). The 43 full layers' densities were 27% off, which misses. On metals the outcome was right for 42 of 43 molecules that react on heating, and 18 of 27 that leave whole, which misses. Another 5 of its slowest cases hadn't ended. No rate was checked for a precursor of Mo, Ru or Hf, on a native oxide, or for any precursor on a layer. Such calculations failed our test of whether they predict a measured selectivity. A kinetic rule, which we fixed beforehand, turned their energies into a call of growth on one surface, on the other, or with no selectivity. It was right for 22 of 50 published cases (44%), where always saying “no selectivity” is right for 25. Of the 25 selective cases it got 6 and had 3 backwards, and it called 9 of the other 25 selective. Where all the functionals agreed it was right for 19 of 38. On 24 further cases it got 11, as does that same guess. This tests the slabs, the energies and that rule together, and says nothing of any one energy's accuracy. The simpler comparisons of rates that are given here weren't tested themselves, and neither they nor the methods' agreement should be read as a forecast of whether or where a film grows. Each surface is one small, ideal patch, which is taken to stay as it is. A rate is that of the most reactive site that was found, however scarce, so a face with few such sites can seem as reactive as one with many. Steps, grain boundaries, dirt, later reactions, the precursor's decomposition in the gas and the growth of nuclei are left out, so a ratio of first steps' rates isn't a film's selectivity."], "members": [{"member": "amorphous Al₂O₃ with 7.2 OH per nm²", "note": "By r²SCAN+rVV10, on bare Si the precursor is taken up by reacting (SnCl₄ → SnCl₃* + Cl*), at about 10^4 s⁻¹. On bare Si DFT didn't search for a barrier on the way to that path's start, so the rate may be too high. On Al₂O₃ the precursor is taken up by reacting (O–H* + SnCl₄ → O–SnCl₃* + HCl), at about 10^4 s⁻¹. Its calculated uptake is within tenfold on the two by all 4 methods. It's over 1 s⁻¹ on both by all 4 methods. Its binding on bare Si has these doubts. The search for poses also met a reacted state (SnCl₄ → SnCl₂* + Cl* + Cl*) at about -5.5 eV in r²SCAN+rVV10, below the bound molecule and every product on the surface that is given. No path to it is given, so the molecule may be held more firmly than these values and rates suggest.", "r²SCAN+rVV10": 0.0, "rev-vdW-DF2": 0.8, "optB88-vdW": 0.1, "HSE06-D3(BJ)": 0.0}, {"member": "amorphous HfO₂ with 6.7 OH per nm²", "note": "By r²SCAN+rVV10, on bare Si the precursor is taken up by reacting (SnCl₄ → SnCl₃* + Cl*), at about 10^4 s⁻¹. On bare Si DFT didn't search for a barrier on the way to that path's start, so the rate may be too high. On HfO₂ the precursor binds by 2.2 eV and stays, and is assumed to be taken up at every collision, which is an upper limit, as any barrier on its way in is left out. Its calculated uptake is within tenfold on the two by all 4 methods. It's over 1 s⁻¹ on both by all 4 methods. Its binding on bare Si has these doubts. The search for poses also met a reacted state (SnCl₄ → SnCl₂* + Cl* + Cl*) at about -5.5 eV in r²SCAN+rVV10, below the bound molecule and every product on the surface that is given. No path to it is given, so the molecule may be held more firmly than these values and rates suggest.", "r²SCAN+rVV10": 0.0, "rev-vdW-DF2": 0.9, "optB88-vdW": 0.0, "HSE06-D3(BJ)": 0.0}, {"member": "amorphous SiO₂ with 4.1 OH per nm²", "note": "By r²SCAN+rVV10, on bare Si the precursor is taken up by reacting (SnCl₄ → SnCl₃* + Cl*), at about 10^4 s⁻¹. On bare Si DFT didn't search for a barrier on the way to that path's start, so the rate may be too high. On SiO₂ the precursor is taken up by reacting (O–H* + SnCl₄ → O–SnCl₃* + HCl), at about 10^0 s⁻¹. On SiO₂ that reaction may have an easier way than the one that is given, so the rate may be too low. Its calculated uptake is at least tenfold faster on bare Si by all 4 methods. Its binding on bare Si has these doubts. The search for poses also met a reacted state (SnCl₄ → SnCl₂* + Cl* + Cl*) at about -5.5 eV in r²SCAN+rVV10, below the bound molecule and every product on the surface that is given. No path to it is given, so the molecule may be held more firmly than these values and rates suggest. Its reaction on SiO₂ has these doubts. A path with a saddle 0.21 eV lower was passed over, for its poorer product or its other stages.", "r²SCAN+rVV10": 4.3, "rev-vdW-DF2": 5.5, "optB88-vdW": 4.2, "HSE06-D3(BJ)": 4.6}, {"member": "amorphous Si₂N₂O with 1.7 NH₂, 3.4 OH and 3.4 NH per nm²", "note": "By r²SCAN+rVV10, on bare Si the precursor is taken up by reacting (SnCl₄ → SnCl₃* + Cl*), at about 10^4 s⁻¹. On bare Si DFT didn't search for a barrier on the way to that path's start, so the rate may be too high. On Si₂N₂O the precursor is taken up by reacting (N–H* + SnCl₄ → N–SnCl₃* + HCl (one of its paths)), at about 10^2 s⁻¹. On Si₂N₂O part of that reaction's way has no calculated top, so the rate may be too high. Its calculated uptake is at least tenfold faster on bare Si by all 4 methods. It's over 1 s⁻¹ on both by all 4 methods. Its binding on bare Si has these doubts. The search for poses also met a reacted state (SnCl₄ → SnCl₂* + Cl* + Cl*) at about -5.5 eV in r²SCAN+rVV10, below the bound molecule and every product on the surface that is given. No path to it is given, so the molecule may be held more firmly than these values and rates suggest. Its reaction on Si₂N₂O has these doubts. Its saddle is that of one stage of the reaction, and wasn't joined to the reactants and the product, so a higher one may lie on the way. ", "r²SCAN+rVV10": 2.0, "rev-vdW-DF2": 3.3, "optB88-vdW": 1.7, "HSE06-D3(BJ)": 1.1}, {"member": "amorphous Si₃N₄ with 4.3 NH₂ and 4.3 NH per nm²", "note": "By r²SCAN+rVV10, on bare Si the precursor is taken up by reacting (SnCl₄ → SnCl₃* + Cl*), at about 10^4 s⁻¹. On bare Si DFT didn't search for a barrier on the way to that path's start, so the rate may be too high. On Si₃N₄ the precursor is taken up by reacting (N–H* + SnCl₄ → N–SnCl₃* + HCl), at about 10^4 s⁻¹. Its calculated uptake is within tenfold on the two by all 4 methods. It's over 1 s⁻¹ on both by all 4 methods. Its binding on bare Si has these doubts. The search for poses also met a reacted state (SnCl₄ → SnCl₂* + Cl* + Cl*) at about -5.5 eV in r²SCAN+rVV10, below the bound molecule and every product on the surface that is given. No path to it is given, so the molecule may be held more firmly than these values and rates suggest. Its reaction on Si₃N₄ has these doubts. Its saddle is very loose, or another motion's.", "r²SCAN+rVV10": 0.0, "rev-vdW-DF2": 0.1, "optB88-vdW": 0.0, "HSE06-D3(BJ)": 0.0}, {"member": "dried amorphous SiO₂, with strained, exposed Si and 1.4 free OH per nm²", "note": "By r²SCAN+rVV10, on bare Si the precursor is taken up by reacting (SnCl₄ → SnCl₃* + Cl*), at about 10^4 s⁻¹. On bare Si DFT didn't search for a barrier on the way to that path's start, so the rate may be too high. On dried SiO₂ the precursor is taken up by reacting (SnCl₄ → SnCl₃* + Cl*, opening one of the face's Si–O bonds), at about 10^2 s⁻¹. Its calculated uptake is at least tenfold faster on bare Si by all 4 methods. It's over 1 s⁻¹ on both by r²SCAN+rVV10, optB88-vdW and HSE06-D3(BJ). Its binding on bare Si has these doubts. The search for poses also met a reacted state (SnCl₄ → SnCl₂* + Cl* + Cl*) at about -5.5 eV in r²SCAN+rVV10, below the bound molecule and every product on the surface that is given. No path to it is given, so the molecule may be held more firmly than these values and rates suggest. Its reaction on dried SiO₂ has these doubts. Its top has no imaginary vibration among the atoms that were moved, so it's very flat, or needs more of the face to move.", "r²SCAN+rVV10": 2.6, "rev-vdW-DF2": 4.4, "optB88-vdW": 2.6, "HSE06-D3(BJ)": 2.1}, {"member": "methylated amorphous SiO₂ (a model of SiOCH), with 2.8 Si–CH₃ and 1.4 OH per nm²", "note": "By r²SCAN+rVV10, on bare Si the precursor is taken up by reacting (SnCl₄ → SnCl₃* + Cl*), at about 10^4 s⁻¹. On bare Si DFT didn't search for a barrier on the way to that path's start, so the rate may be too high. On SiOCH the precursor is taken up by reacting (O–H* + SnCl₄ → O–SnCl₃* + HCl), at about 10^-2 s⁻¹. Its calculated uptake is at least tenfold faster on bare Si by all 4 methods. Its binding on bare Si has these doubts. The search for poses also met a reacted state (SnCl₄ → SnCl₂* + Cl* + Cl*) at about -5.5 eV in r²SCAN+rVV10, below the bound molecule and every product on the surface that is given. No path to it is given, so the molecule may be held more firmly than these values and rates suggest.", "r²SCAN+rVV10": 6.1, "rev-vdW-DF2": 6.8, "optB88-vdW": 5.1, "HSE06-D3(BJ)": 5.7}], "agreement": {"margin": 1.0, "all methods": {"on_each_member's_sign": {"agree": 4, "disagree": 0, "too_close_to_tell": 3}, "on_each_pair's_order": {"agree": 16, "disagree": 0, "too_close_to_tell": 5}}, "rev-vdW-DF2 against r²SCAN+rVV10": {"on_each_member's_sign": {"agree": 4, "disagree": 0, "too_close_to_tell": 3}, "on_each_pair's_order": {"agree": 17, "disagree": 0, "too_close_to_tell": 4}, "mean_difference": 0.971, "mean_absolute_difference_as_percent_of_the_mean_size": 45.3, "mean_absolute_difference_in_changes_between_members_as_percent_of_their_mean_size": 22.7}, "optB88-vdW against r²SCAN+rVV10": {"on_each_member's_sign": {"agree": 4, "disagree": 0, "too_close_to_tell": 3}, "on_each_pair's_order": {"agree": 16, "disagree": 0, "too_close_to_tell": 5}, "mean_difference": -0.186, "mean_absolute_difference_as_percent_of_the_mean_size": 10.0, "mean_absolute_difference_in_changes_between_members_as_percent_of_their_mean_size": 13.6}, "HSE06-D3(BJ) against r²SCAN+rVV10": {"on_each_member's_sign": {"agree": 4, "disagree": 0, "too_close_to_tell": 3}, "on_each_pair's_order": {"agree": 17, "disagree": 0, "too_close_to_tell": 4}, "mean_difference": -0.214, "mean_absolute_difference_as_percent_of_the_mean_size": 14.0, "mean_absolute_difference_in_changes_between_members_as_percent_of_their_mean_size": 16.9}}}, {"quantity": "the precursor's binding energy on the first clean surface less that on the second, in eV, which is negative where the first binds it more strongly", "methods_and_checks": ["Plane-wave PAW DFT, on periodic slabs. Learned potentials quenched any glass and proposed the poses and paths, and r²SCAN+rVV10 refined the lowest, so it gives the structures, bond lengths and charges. The other functionals' energies are single points on those structures, with hybrids only where the slab has a gap. A lower pose or path may exist, and only a few sorts of first reaction were searched. This method's transition states missed our check against measurements: r²SCAN+rVV10 put 18 of 19, mostly of small molecules on silicon and metals, lower against the gas than experiments do, and was off by 0.38 eV on average (76% of their mean size, or 3.7 decades in a rate at 250 °C), and rev-vdW-DF2 by 0.30 eV (59%). A second check judged r²SCAN+rVV10's mean errors by pass marks that we fixed beforehand. Its measurements are mostly of small molecules, and its desorptions mostly of weakly bound ones, near 200 K. The 55 free-energy barriers to desorption from metals were 22% off, mostly too high, which passes, but is no better than guessing one value for all (rev-vdW-DF2 was 30% off, mostly too low, and misses). Without Au and Ag r²SCAN+rVV10's error is 32%, which would miss. The 31 on bare oxides and graphite were 18% off, which passes (rev-vdW-DF2 was 29% off, and misses). The 20 prefactors of desorption were 1.5 decades off, mostly too high, which only just passes, but is no better than guessing one value for all. The 16 free-energy barriers to a first reaction on metals were 26% off, mostly too low, which misses (rev-vdW-DF2 was 26% off, mostly too low, and misses). The 14 free-energy barriers to a layer's decomposition on metals were 51% off, mostly too high, which misses, and is no better than guessing one value for all (rev-vdW-DF2 was 50% off, and misses). The worst was four times too high, in a perfect layer that left its fragments no free site, and 3 more layers gave no value. The 10 chances that a precursor reacts at a collision were 4.2 decades off, too high in 8, which misses, and is no better than guessing one value for all (rev-vdW-DF2 was 4.0 decades off, too high in 8, and misses). About half of those references are our estimates from the dose that saturates a face, whereas the calculation is for its best site. The 12 chances that H₂ or CH₄ reacts at a collision with a metal were 1.6 decades off, too high in 12, which passes (rev-vdW-DF2 was 1.0 decades off, too high in 10, and passes). The 43 full layers' densities were 27% off, which misses. On metals the outcome was right for 42 of 43 molecules that react on heating, and 18 of 27 that leave whole, which misses. Another 5 of its slowest cases hadn't ended. No rate was checked for a precursor of Mo, Ru or Hf, on a native oxide, or for any precursor on a layer. These are calculated steps on ideal slabs, and no forecast of whether or where a film grows, even where the methods agree. A rule that we built on such steps called 22 of 50 published cases of selective deposition rightly (44%), where always saying “no selectivity” gets 25."], "members": [{"member": "amorphous Al₂O₃ with 7.2 OH per nm²", "note": "Its binding on bare Si has these doubts. The search for poses also met a reacted state (SnCl₄ → SnCl₂* + Cl* + Cl*) at about -5.5 eV in r²SCAN+rVV10, below the bound molecule and every product on the surface that is given. No path to it is given, so the molecule may be held more firmly than these values and rates suggest.", "r²SCAN+rVV10": 1.13, "rev-vdW-DF2": 0.66, "optB88-vdW": 0.77, "HSE06-D3(BJ)": 1.02}, {"member": "amorphous HfO₂ with 6.7 OH per nm²", "note": "Its binding on bare Si has these doubts. The search for poses also met a reacted state (SnCl₄ → SnCl₂* + Cl* + Cl*) at about -5.5 eV in r²SCAN+rVV10, below the bound molecule and every product on the surface that is given. No path to it is given, so the molecule may be held more firmly than these values and rates suggest.", "r²SCAN+rVV10": 1.76, "rev-vdW-DF2": 1.17, "optB88-vdW": 1.23, "HSE06-D3(BJ)": 1.66}, {"member": "amorphous SiO₂ with 4.1 OH per nm²", "note": "Its binding on bare Si has these doubts. The search for poses also met a reacted state (SnCl₄ → SnCl₂* + Cl* + Cl*) at about -5.5 eV in r²SCAN+rVV10, below the bound molecule and every product on the surface that is given. No path to it is given, so the molecule may be held more firmly than these values and rates suggest.", "r²SCAN+rVV10": 0.23, "rev-vdW-DF2": 0.02, "optB88-vdW": 0.14, "HSE06-D3(BJ)": 0.21}, {"member": "amorphous Si₂N₂O with 1.7 NH₂, 3.4 OH and 3.4 NH per nm²", "note": "Its binding on bare Si has these doubts. The search for poses also met a reacted state (SnCl₄ → SnCl₂* + Cl* + Cl*) at about -5.5 eV in r²SCAN+rVV10, below the bound molecule and every product on the surface that is given. No path to it is given, so the molecule may be held more firmly than these values and rates suggest.", "r²SCAN+rVV10": 0.92, "rev-vdW-DF2": 0.52, "optB88-vdW": 0.56, "HSE06-D3(BJ)": 0.74}, {"member": "amorphous Si₃N₄ with 4.3 NH₂ and 4.3 NH per nm²", "note": "Its binding on bare Si has these doubts. The search for poses also met a reacted state (SnCl₄ → SnCl₂* + Cl* + Cl*) at about -5.5 eV in r²SCAN+rVV10, below the bound molecule and every product on the surface that is given. No path to it is given, so the molecule may be held more firmly than these values and rates suggest.", "r²SCAN+rVV10": 1.14, "rev-vdW-DF2": 0.8, "optB88-vdW": 0.86, "HSE06-D3(BJ)": 1.09}, {"member": "dried amorphous SiO₂, with strained, exposed Si and 1.4 free OH per nm²", "note": "Its binding on bare Si has these doubts. The search for poses also met a reacted state (SnCl₄ → SnCl₂* + Cl* + Cl*) at about -5.5 eV in r²SCAN+rVV10, below the bound molecule and every product on the surface that is given. No path to it is given, so the molecule may be held more firmly than these values and rates suggest.", "r²SCAN+rVV10": 0.42, "rev-vdW-DF2": 0.11, "optB88-vdW": 0.22, "HSE06-D3(BJ)": 0.34}, {"member": "methylated amorphous SiO₂ (a model of SiOCH), with 2.8 Si–CH₃ and 1.4 OH per nm²", "note": "Its binding on bare Si has these doubts. The search for poses also met a reacted state (SnCl₄ → SnCl₂* + Cl* + Cl*) at about -5.5 eV in r²SCAN+rVV10, below the bound molecule and every product on the surface that is given. No path to it is given, so the molecule may be held more firmly than these values and rates suggest.", "r²SCAN+rVV10": 0.11, "rev-vdW-DF2": -0.14, "optB88-vdW": -0.07, "HSE06-D3(BJ)": 0.05}], "agreement": {"margin": 0.05, "all methods": {"on_each_member's_sign": {"agree": 5, "disagree": 1, "too_close_to_tell": 1}, "on_each_pair's_order": {"agree": 20, "disagree": 0, "too_close_to_tell": 1}}, "rev-vdW-DF2 against r²SCAN+rVV10": {"on_each_member's_sign": {"agree": 5, "disagree": 1, "too_close_to_tell": 1}, "on_each_pair's_order": {"agree": 20, "disagree": 0, "too_close_to_tell": 1}, "mean_difference": -0.367, "mean_absolute_difference_as_percent_of_the_mean_size": 45.0, "mean_absolute_difference_in_changes_between_members_as_percent_of_their_mean_size": 22.3}, "optB88-vdW against r²SCAN+rVV10": {"on_each_member's_sign": {"agree": 6, "disagree": 1}, "on_each_pair's_order": {"agree": 20, "disagree": 0, "too_close_to_tell": 1}, "mean_difference": -0.286, "mean_absolute_difference_as_percent_of_the_mean_size": 35.0, "mean_absolute_difference_in_changes_between_members_as_percent_of_their_mean_size": 24.6}, "HSE06-D3(BJ) against r²SCAN+rVV10": {"on_each_member's_sign": {"agree": 6, "disagree": 0, "too_close_to_tell": 1}, "on_each_pair's_order": {"agree": 20, "disagree": 0, "too_close_to_tell": 1}, "mean_difference": -0.0857, "mean_absolute_difference_as_percent_of_the_mean_size": 10.5, "mean_absolute_difference_in_changes_between_members_as_percent_of_their_mean_size": 8.6}}}]}